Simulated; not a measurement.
{"formula": "BiSb3", "space_group": "Pmm2", "property": "plasma frequency and Fermi velocity", "method": {"name": "r²SCAN+rVV10", "program": "The DFT code and BoltzTraP2 26.3.1", "known_error": "In our tests on 28 metals, its plasma frequencies missed the measured ones by 13% in the median and were mostly too high, most of all in the magnets Fe and FeSn, at 1.7 and 2.6 times the measured."}, "caution": "Some of these results are doubtful; see the notes after them.", "values": {"plasma_frequency_eV": null, "rms_fermi_velocity_1e5_m_per_s": null, "resistivity_times_mean_free_path_1e-16_ohm_m2": null}, "structure": {"cell": {"a": 4.337, "b": 6.267, "c": 4.692}, "sites": [["Bi", "1a", 0, 0, 0], ["Sb", "1b", 0, 0.5, 0.0891], ["Sb", "1c", 0.5, 0, 0.5721], ["Sb", "1d", 0.5, 0.5, 0.4971]], "relaxed_in": "r²SCAN+rVV10", "starting_structure": "a calculated one from the Alexandria database"}, "ground_state": {"method": "r²SCAN+rVV10", "program": "dft", "energy_above_hull_meV_per_atom": 15, "magnetic_order": "none"}, "notes_on_the_results": {"notes": ["The sums over the Fermi surface are at 300 K, without spin–orbit coupling. The plasma frequency is Drude's, unscreened. All electrons are taken to have one mean free path λ, which isn't calculated. Correlations that make electrons heavier are left out. The figures below failed a check, so they are only a guide, and aren't given as values.", "The plasma frequency is 2.89 eV along b, 1.42 along a and 1.22 along c, with a root mean square of 1.99. The root-mean-square velocity is 7.88 × 10⁵ m/s. On their own k-mesh, these sums have 0.078 states per eV and atom at the Fermi level.", "The resistivity times λ is 59.2 × 10⁻¹⁶ Ω m² along b, 174 along a and 209 along c, with a harmonic mean of 109.", "These figures aren't quite converged: between the two densest k-meshes that were used, the lowest, the middle and the highest plasma frequency differ by 0.02, 0.07 and 0.11 eV, and their root mean square by 4%.", "These figures fail our check of the slopes at some points, where the interpolated ones are about 7% too shallow.", "The remaining notes are on the crystal's structure and ground state.", "Another structure of this formula, one built by analogy with a form of SnP₃, in space group R-3m, lies 7 meV per atom below the crystal."]}, "run_times": {"this_property": ["r²SCAN+rVV10 single point with band energies (4 atoms, 350 k-points, bands at 108 k-points): 15 s on 4 vCPUs (AMD EPYC).", "r²SCAN+rVV10 single point with band energies, 15 runs (4 atoms, 350 k-points): from 8 s (bands at 264 k-points) to 37 s (bands at 2,662 k-points) on 16 vCPUs, summing to 5.0 min.", "BoltzTraP2, band interpolation and Boltzmann transport, 4 runs (4 atoms): from 5 s (4 bands, 108 irreducible k-points) to 22 s (6 bands, 1,826 irreducible k-points) on 4 vCPUs (AMD EPYC), summing to 40 s.", "BoltzTraP2, band interpolation and Boltzmann transport, 2 runs (4 atoms, 6 bands): 97 s (4,928 irreducible k-points) and 10 min (13,310 irreducible k-points) on 32 vCPUs.", "Together these used 7.8 vCPU-hours."]}}